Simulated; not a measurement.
{"formula": "RbNaNiAs2", "space_group": "Cmcm", "property": "band gap", "method": {"name": "HSE06, without phonons or spin–orbit coupling, but for the values that name the coupling", "program": "dft", "known_error": "In our tests on eight compounds of Cr, Fe, Co or Ni without moments, HSE06's gap was always wider than the measured one, by 0.5 to 2.3 eV, about as much as it lay above plain r²SCAN's."}, "notes": ["HSE06's band edges were sought on its k-mesh, at points where the ground state's bands lie at or near their edges, and where its own levels pointed to a narrower gap. So a place that symmetry doesn't fix is usually taken from those bands, and is only rough.", "Coordinates of k are in the reciprocal axes of the conventional cell."], "values": {"band_gap_eV": 1.42, "gap_type": "indirect", "valence_top_at": "zone-boundary point k = (0, 1, 0)", "conduction_bottom_at": "near k = (0.5, 0, 0)", "least_direct_gap_eV": 1.51, "least_direct_gap_at": "near k = (0.5, 0, 0)", "band_gap_with_spin_orbit_eV": 1.42}, "structure": {"cell": {"a": 6.769, "b": 12.556, "c": 5.686}, "sites": [["Rb", "4c", 0, 0.3928, 0.25], ["Na", "4c", 0, 0.7982, 0.25], ["Ni", "4a", 0, 0, 0], ["As", "8g", 0.1785, 0.1126, 0.25]], "relaxed_in": "r²SCAN", "starting_structure": "a calculated one, made by putting other elements into a structure from the Materials Project or the Crystallography Open Database and relaxing it with the learned potential PET-OMat"}, "ground_state": {"method": "r²SCAN", "program": "dft", "energy_above_hull_meV_per_atom": 0, "band_gap_eV": 0.4, "magnetic_order": "none"}, "notes_on_the_results": {"notes": ["Spin–orbit coupling doesn't change the gap in r²SCAN on this structure, and so is taken not to change HSE06's."]}, "run_times": {"this_property": ["HSE06 single point (10 atoms, 64 k-points): 16 s on 16 vCPUs (AMD EPYC).", "r²SCAN+SOC single point with band energies (10 atoms, 72 k-points, with a search for the band edges over many further k-points): 8 s on 16 vCPUs (AMD EPYC).", "Together these used 6.4 vCPU-minutes.", "Of these, the runs added for a study of the band edges with spin–orbit coupling (methods run: r²SCAN+SOC) used 2.1 vCPU-minutes.", "A calculation may also rest on runs that weren't added for it."]}}